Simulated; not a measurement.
{"material": "amorphous B₀.₆Ba₀.₄O₁.₁₁N₀.₁₂ on Si", "family": "amorphous insulators on silicon, germanium and other cubic channels", "design": {"channel": "Si", "host": "B", "guest": "Ba", "share": 0.4, "nitrogen": 0.1}, "what": "one periodic stack of amorphous B₀.₆Ba₀.₄O₁.₁₁N₀.₁₂ and Si(001), with two interfaces", "formula": "Ba23B35N9O78Si88", "method": "A stack is periodic, with two abrupt interfaces on Si(001), and has no native oxide, interlayer, hydrogen or fixed charge. The insulator has just enough extra anions to take the electrons of the faces' cut bonds. The insulator was melted and quenched between the faces by the learned potential PET-MAD, with every mass set to 25 u, under restraints that keep the channel whole, its back bonds free of anions, the anions apart and the film unpolarised. Then r²SCAN relaxed it for up to about eight steps at one k-point, with the channel's inner planes held, and lined up the two sides by the potentials at their atoms. The insulator's edges are medians over 6 cells of the glass alone, which PET-MAD quenched and r²SCAN relaxed. They are from PBE0 with 1/ε∞ of exact exchange, in one snapshot of PET-MAD's zero-point and 300 K vibrations. The channel's edges are HSE06's at r²SCAN's lattice, with the valence edge raised as spin–orbit coupling raises r²SCAN's. The code is our DFT code, but for the channel's lattice and spin–orbit shift and the glass's ε∞, which are VASP's.", "check_against_measurements": {"summary": "This method failed its check, against internal photoemission from one group on 12 channels and photoemission from seven groups on silicon. Between channels, a change in the insulator's conduction edge over the channel's valence edge was 0.68 eV off (root mean square), where 0.5 was allowed and predicting no change gives 0.70. A change of insulator was 0.69 eV off for electrons, against 0.64, and 0.87 for holes, against 0.92. Without silica, both were about twice as far off as predicting no change. Against internal photoemission, the conduction edges of insulators other than silica lay 0.5 eV too low on silicon, on average, and 0.5 eV too high on germanium. Barriers for holes were 0.7 eV too high on average, and Al₂O₃'s and HfO₂'s on silicon 0.9 to 2.3 eV too high. Nine of the alloy channels weren't compared, SiGe among them. The channel's gap, which the barrier for electrons subtracts, is unchecked, as are the density, the permittivity and the bonds.", "properties": {}}, "caveats": ["The potential feels no long-range field, and it sets where the ions near the interface end up, and so the interface's dipole. Melting eight pairs again in r²SCAN moved their mean barriers by up to 0.7 eV, and the standard errors leave that out.", "A stack has a gap if r²SCAN gives it over 0.3 eV at its one k-point. The others are averaged in, and the mean is unsound if they are the majority.", "By our own rule, a cell is partly crystallised if its cations' strongest Bragg peak is over half a perfect crystal's. Glassy ones have 0.15 to 0.4 of it, and some lie between.", "The hybrid's gaps of these glasses can miss those of real films by about 2 eV either way. Silica's is 9.9 eV against a measured 8.9 (Afanas'ev and Stesmans, 2000)."], "this_stack": {"electron_barrier_ev": 1.424, "hole_barrier_ev": 3.972, "r2scan_gap_at_one_k_point_ev": 1.171}, "mean_of_all_stacks": {"electron_barrier_ev": 1.797, "hole_barrier_ev": 3.6, "percent_with_a_gap": 90.0}, "partly_crystallised": false, "strongest_bragg_peak_of_the_cations": 0.134, "mean_atom_of_the_channel_faces": {"bonds_to_insulator_anions": 2.0, "bonds_to_insulator_cations": 0.0, "bonds_along_the_face": 0.0, "share_with_under_four_bonds": 0.0}, "largest_force_left_ev_angstrom": 0.415, "quench_ps": 14.1, "structure_from_learned_potential": {"lattice_angstrom": [[10.88, 0.0, 0.0], [0.0, 10.88, 0.0], [0.0, 0.0, 38.984]], "sites_fractional": [["Si", 0.0214, 0.0272, 0.3477], ["Si", 0.2211, 0.2195, 0.3521], ["Si", 0.978, 0.4808, 0.3491], ["Si", 0.27, 0.7717, 0.3478], ["Si", 0.4718, 0.9786, 0.3477], ["Si", 0.7787, 0.2716, 0.3473], ["Si", 0.5206, 0.5253, 0.347], ["Si", 0.726, 0.7272, 0.3475], ["Si", 0.127, 0.3726, 0.3165], ["Si", 0.3654, 0.1237, 0.3142], ["Si", 0.1252, 0.8789, 0.3142], ["Si", 0.3784, 0.6313, 0.3132], ["Si", 0.6281, 0.3768, 0.3145], ["Si", 0.8824, 0.1311, 0.3122], ["Si", 0.622, 0.8756, 0.3145], ["Si", 0.8716, 0.6215, 0.3138], ["Si", 0.0053, 0.2553, 0.2784], ["Si", 0.2484, 0.9991, 0.2782], ["Si", 0.9997, 0.75, 0.2801], ["Si", 0.2501, 0.5001, 0.2806], ["Si", 0.4987, 0.249, 0.2805], ["Si", 0.7508, 0.0019, 0.2801], ["Si", 0.502, 0.7527, 0.2781], ["Si", 0.749, 0.4991, 0.2783], ["Si", 0.125, 0.125, 0.2442], ["Si", 0.375, 0.375, 0.2442], ["Si", 0.125, 0.625, 0.2442], ["Si", 0.375, 0.875, 0.2442], ["Si", 0.625, 0.125, 0.2442], ["Si", 0.875, 0.375, 0.2442], ["Si", 0.625, 0.625, 0.2442], ["Si", 0.875, 0.875, 0.2442], ["Si", 0.0, 0.0, 0.2093], ["Si", 0.25, 0.25, 0.2093], ["Si", 0.0, 0.5, 0.2093], ["Si", 0.25, 0.75, 0.2093], ["Si", 0.5, 0.0, 0.2093], ["Si", 0.75, 0.25, 0.2093], ["Si", 0.5, 0.5, 0.2093], ["Si", 0.75, 0.75, 0.2093], ["Si", 0.125, 0.375, 0.1744], ["Si", 0.375, 0.125, 0.1744], ["Si", 0.125, 0.875, 0.1744], ["Si", 0.375, 0.625, 0.1744], ["Si", 0.625, 0.375, 0.1744], ["Si", 0.875, 0.125, 0.1744], ["Si", 0.625, 0.875, 0.1744], ["Si", 0.875, 0.625, 0.1744], ["Si", 0.0, 0.25, 0.1395], ["Si", 0.25, 0.0, 0.1395], ["Si", 0.0, 0.75, 0.1395], ["Si", 0.25, 0.5, 0.1395], ["Si", 0.5, 0.25, 0.1395], ["Si", 0.75, 0.0, 0.1395], ["Si", 0.5, 0.75, 0.1395], ["Si", 0.75, 0.5, 0.1395], ["Si", 0.125, 0.125, 0.1047], ["Si", 0.375, 0.375, 0.1047], ["Si", 0.125, 0.625, 0.1047], ["Si", 0.375, 0.875, 0.1047], ["Si", 0.625, 0.125, 0.1047], ["Si", 0.875, 0.375, 0.1047], ["Si", 0.625, 0.625, 0.1047], ["Si", 0.875, 0.875, 0.1047], ["Si", 0.0075, 0.992, 0.0736], ["Si", 0.2476, 0.2544, 0.069], ["Si", 0.0005, 0.497, 0.0673], ["Si", 0.2504, 0.7454, 0.0701], ["Si", 0.4984, 0.0062, 0.07], ["Si", 0.7487, 0.2538, 0.0684], ["Si", 0.5032, 0.502, 0.067], ["Si", 0.7456, 0.7497, 0.0685], ["Si", 0.1214, 0.3663, 0.03], ["Si", 0.3824, 0.1381, 0.0349], ["Si", 0.1254, 0.8721, 0.0371], ["Si", 0.3696, 0.6281, 0.0318], ["Si", 0.6303, 0.3797, 0.0297], ["Si", 0.8877, 0.1179, 0.0415], ["Si", 0.6149, 0.8801, 0.0339], ["Si", 0.8729, 0.625, 0.0336], ["Si", 0.0355, 0.1851, 0.0013], ["Si", 0.2478, 0.0093, 0.0063], ["Si", 0.9783, 0.7748, 0.0012], ["Si", 0.2669, 0.4778, 0.9964], ["Si", 0.4823, 0.276, 0.9943], ["Si", 0.7779, 0.9842, 0.0075], ["Si", 0.4542, 0.7961, 0.9995], ["Si", 0.7524, 0.5134, 0.9927], ["O", 0.7599, 0.9961, 0.7032], ["B", 0.4723, 0.9709, 0.6484], ["B", 0.1185, 0.5183, 0.9382], ["O", 0.3757, 0.3805, 0.9854], ["B", 0.1104, 0.2012, 0.6269], ["B", 0.9179, 0.4085, 0.9379], ["B", 0.6098, 0.8475, 0.798], ["O", 0.8512, 0.4301, 0.7046], ["N", 0.6766, 0.9436, 0.7944], ["O", 0.9818, 0.941, 0.6603], ["N", 0.8202, 0.4636, 0.9573], ["N", 0.1469, 0.0953, 0.9831], ["Ba", 0.0783, 0.5093, 0.7108], ["O", 0.5456, 0.744, 0.7348], ["O", 0.0728, 0.9336, 0.4929], ["O", 0.4399, 0.4595, 0.3779], ["B", 0.1099, 0.643, 0.3982], ["O", 0.6976, 0.2893, 0.6792], ["Ba", 0.1176, 0.5927, 0.8413], ["O", 0.6646, 0.1383, 0.877], ["Ba", 0.5528, 0.9063, 0.5784], ["Ba", 0.1881, 0.7297, 0.4871], ["B", 0.7376, 0.3797, 0.7003], ["B", 0.1569, 0.5458, 0.5696], ["O", 0.6492, 0.6571, 0.4944], ["O", 0.5048, 0.3789, 0.853], ["B", 0.8586, 0.8834, 0.3962], ["B", 0.5507, 0.7077, 0.5041], ["B", 0.8504, 0.1158, 0.9558], ["Ba", 0.36, 0.7591, 0.6899], ["O", 0.0682, 0.9248, 0.9002], ["N", 0.1933, 0.4905, 0.598], ["O", 0.8515, 0.033, 0.866], ["O", 0.7602, 0.8065, 0.5603], ["O", 0.3318, 0.2555, 0.842], ["O", 0.8756, 0.3767, 0.3629], ["B", 0.2266, 0.5234, 0.6293], ["Ba", 0.5441, 0.0153, 0.9288], ["O", 0.7523, 0.577, 0.8582], ["O", 0.2227, 0.5404, 0.9593], ["O", 0.3562, 0.17, 0.7414], ["O", 0.4114, 0.0056, 0.6779], ["B", 0.7794, 0.5628, 0.8269], ["Ba", 0.539, 0.1541, 0.8185], ["O", 0.7493, 0.0685, 0.9724], ["O", 0.8985, 0.7307, 0.6753], ["O", 0.5516, 0.0542, 0.6324], ["O", 0.3541, 0.954, 0.8449], ["O", 0.5318, 0.7525, 0.797], ["B", 0.0807, 0.7923, 0.744], ["O", 0.3516, 0.9063, 0.9864], ["N", 0.1309, 0.2521, 0.8113], ["Ba", 0.8463, 0.665, 0.4446], ["Ba", 0.9272, 0.9656, 0.7993], ["B", 0.9415, 0.8355, 0.6685], ["O", 0.7549, 0.9003, 0.9087], ["Ba", 0.8521, 0.6836, 0.9189], ["Ba", 0.8416, 0.6015, 0.5403], ["O", 0.1474, 0.8917, 0.7626], ["Ba", 0.229, 0.7834, 0.9334], ["B", 0.3354, 0.2872, 0.7314], ["B", 0.2997, 0.8371, 0.8414], ["O", 0.306, 0.2865, 0.3825], ["B", 0.5594, 0.3495, 0.7387], ["O", 0.2581, 0.5498, 0.6591], ["Ba", 0.922, 0.1806, 0.5456], ["O", 0.9311, 0.1999, 0.9691], ["O", 0.3122, 0.4771, 0.8425], ["O", 0.4404, 0.3676, 0.7267], ["O", 0.1943, 0.0978, 0.8527], ["B", 0.8445, 0.0473, 0.7217], ["O", 0.9494, 0.7557, 0.5011], ["O", 0.8677, 0.8759, 0.9924], ["O", 0.0306, 0.5571, 0.3824], ["O", 0.3193, 0.0394, 0.9015], ["O", 0.2259, 0.3275, 0.7194], ["O", 0.7689, 0.0208, 0.5736], ["O", 0.8947, 0.4754, 0.4832], ["Ba", 0.7699, 0.6654, 0.7312], ["O", 0.0707, 0.4478, 0.7791], ["O", 0.374, 0.8731, 0.3621], ["O", 0.295, 0.756, 0.8672], ["O", 0.8594, 0.8983, 0.4297], ["N", 0.9528, 0.2441, 0.4817], ["O", 0.8729, 0.0825, 0.9229], ["O", 0.0119, 0.1997, 0.6097], ["B", 0.5774, 0.6544, 0.9527], ["O", 0.0446, 0.423, 0.949], ["B", 0.6667, 0.3587, 0.5863], ["O", 0.9313, 0.9536, 0.3748], ["O", 0.1019, 0.5845, 0.9093], ["O", 0.9783, 0.7934, 0.8536], ["B", 0.1112, 0.3522, 0.7938], ["O", 0.207, 0.2019, 0.6446], ["O", 0.8038, 0.5469, 0.7958], ["O", 0.6246, 0.6242, 0.362], ["N", 0.9275, 0.1036, 0.7402], ["O", 0.649, 0.4295, 0.725], ["O", 0.4559, 0.8556, 0.6344], ["O", 0.2031, 0.698, 0.3791], ["B", 0.976, 0.8757, 0.5081], ["Ba", 0.5446, 0.0299, 0.7331], ["B", 0.5901, 0.1675, 0.3837], ["O", 0.5225, 0.2687, 0.3923], ["O", 0.7826, 0.1848, 0.8262], ["B", 0.9242, 0.3602, 0.4812], ["O", 0.7653, 0.3742, 0.5693], ["O", 0.4931, 0.7524, 0.9595], ["O", 0.4519, 0.7578, 0.514], ["O", 0.0916, 0.6713, 0.431], ["Ba", 0.0182, 0.077, 0.4395], ["N", 0.1174, 0.1224, 0.3688], ["O", 0.5383, 0.0536, 0.3798], ["Ba", 0.1579, 0.0861, 0.7123], ["B", 0.8202, 0.9969, 0.8997], ["O", 0.0278, 0.7317, 0.9648], ["O", 0.1427, 0.7392, 0.7179], ["O", 0.5906, 0.6129, 0.9208], ["Ba", 0.0964, 0.1827, 0.9152], ["Ba", 0.4539, 0.2586, 0.6574], ["Ba", 0.8346, 0.3063, 0.7711], ["O", 0.5956, 0.2615, 0.7608], ["B", 0.766, 0.1257, 0.8561], ["B", 0.2179, 0.2049, 0.8341], ["B", 0.2927, 0.0315, 0.8687], ["B", 0.4753, 0.777, 0.7614], ["Ba", 0.6619, 0.3589, 0.9084], ["O", 0.9013, 0.352, 0.9076], ["O", 0.5689, 0.3413, 0.6025], ["O", 0.5329, 0.2238, 0.9586], ["Ba", 0.4973, 0.6208, 0.8585], ["O", 0.7136, 0.1868, 0.3779], ["O", 0.2457, 0.8058, 0.8105], ["O", 0.6449, 0.6191, 0.9811], ["Ba", 0.7918, 0.1073, 0.6427], ["N", 0.3683, 0.8472, 0.758], ["O", 0.968, 0.7666, 0.756], ["O", 0.9092, 0.9432, 0.5331], ["B", 0.2596, 0.8525, 0.7766], ["B", 0.0226, 0.8645, 0.876], ["B", 0.8116, 0.9188, 0.5566], ["O", 0.7904, 0.7841, 0.3822], ["B", 0.3827, 0.3767, 0.846], ["B", 0.4204, 0.3369, 0.3846], ["O", 0.1179, 0.5928, 0.5425]]}, "structure_after_r2scan": {"lattice_angstrom": [[10.88, 0.0, 0.0], [0.0, 10.88, 0.0], [0.0, 0.0, 38.984]], "sites_fractional": [["Si", 0.0218, 0.0287, 0.3476], ["Si", 0.2207, 0.221, 0.3518], ["Si", 0.9756, 0.4805, 0.3483], ["Si", 0.2689, 0.7726, 0.3484], ["Si", 0.4705, 0.9773, 0.3479], ["Si", 0.7773, 0.2728, 0.3468], ["Si", 0.5216, 0.5267, 0.3473], ["Si", 0.7248, 0.7281, 0.3467], ["Si", 0.1253, 0.3726, 0.3165], ["Si", 0.3651, 0.1231, 0.3147], ["Si", 0.1248, 0.879, 0.3147], ["Si", 0.377, 0.6312, 0.3139], ["Si", 0.6263, 0.3774, 0.3145], ["Si", 0.8811, 0.1309, 0.3124], ["Si", 0.6199, 0.8758, 0.3143], ["Si", 0.8703, 0.622, 0.3135], ["Si", 0.0042, 0.2547, 0.2782], ["Si", 0.2483, 0.9986, 0.2783], ["Si", 0.0001, 0.7502, 0.28], ["Si", 0.2495, 0.4998, 0.2805], ["Si", 0.4979, 0.2481, 0.2804], ["Si", 0.7504, 0.0018, 0.2799], ["Si", 0.5004, 0.7514, 0.2781], ["Si", 0.7485, 0.4986, 0.278], ["Si", 0.125, 0.125, 0.2442], ["Si", 0.375, 0.375, 0.2442], ["Si", 0.125, 0.625, 0.2442], ["Si", 0.375, 0.875, 0.2442], ["Si", 0.625, 0.125, 0.2442], ["Si", 0.875, 0.375, 0.2442], ["Si", 0.625, 0.625, 0.2442], ["Si", 0.875, 0.875, 0.2442], ["Si", 0.0, 0.0, 0.2093], ["Si", 0.25, 0.25, 0.2093], ["Si", 0.0, 0.5, 0.2093], ["Si", 0.25, 0.75, 0.2093], ["Si", 0.5, 0.0, 0.2093], ["Si", 0.75, 0.25, 0.2093], ["Si", 0.5, 0.5, 0.2093], ["Si", 0.75, 0.75, 0.2093], ["Si", 0.125, 0.375, 0.1744], ["Si", 0.375, 0.125, 0.1744], ["Si", 0.125, 0.875, 0.1744], ["Si", 0.375, 0.625, 0.1744], ["Si", 0.625, 0.375, 0.1744], ["Si", 0.875, 0.125, 0.1744], ["Si", 0.625, 0.875, 0.1744], ["Si", 0.875, 0.625, 0.1744], ["Si", 0.0, 0.25, 0.1395], ["Si", 0.25, 0.0, 0.1395], ["Si", 0.0, 0.75, 0.1395], ["Si", 0.25, 0.5, 0.1395], ["Si", 0.5, 0.25, 0.1395], ["Si", 0.75, 0.0, 0.1395], ["Si", 0.5, 0.75, 0.1395], ["Si", 0.75, 0.5, 0.1395], ["Si", 0.125, 0.125, 0.1047], ["Si", 0.375, 0.375, 0.1047], ["Si", 0.125, 0.625, 0.1047], ["Si", 0.375, 0.875, 0.1047], ["Si", 0.625, 0.125, 0.1047], ["Si", 0.875, 0.375, 0.1047], ["Si", 0.625, 0.625, 0.1047], ["Si", 0.875, 0.875, 0.1047], ["Si", 0.0069, 0.9923, 0.0738], ["Si", 0.248, 0.2535, 0.0691], ["Si", 0.0002, 0.4965, 0.0675], ["Si", 0.2501, 0.7455, 0.0704], ["Si", 0.4989, 0.0052, 0.0701], ["Si", 0.7486, 0.2538, 0.0688], ["Si", 0.5035, 0.5013, 0.0672], ["Si", 0.7463, 0.7484, 0.0688], ["Si", 0.1186, 0.3635, 0.0302], ["Si", 0.3821, 0.1358, 0.0352], ["Si", 0.1255, 0.8718, 0.0376], ["Si", 0.3684, 0.6268, 0.0323], ["Si", 0.6305, 0.3786, 0.0298], ["Si", 0.8852, 0.1172, 0.0418], ["Si", 0.6143, 0.8774, 0.0341], ["Si", 0.8722, 0.6236, 0.0335], ["Si", 0.0332, 0.1814, 0.0017], ["Si", 0.2471, 0.008, 0.0069], ["Si", 0.9794, 0.7739, 0.0023], ["Si", 0.2668, 0.4749, 0.9978], ["Si", 0.482, 0.2741, 0.9954], ["Si", 0.7776, 0.981, 0.0082], ["Si", 0.4533, 0.7932, 0.9998], ["Si", 0.7501, 0.5123, 0.9932], ["O", 0.7894, 0.0286, 0.7007], ["B", 0.443, 0.9774, 0.6511], ["B", 0.1155, 0.5141, 0.9401], ["O", 0.3761, 0.3793, 0.9864], ["B", 0.0976, 0.2251, 0.6226], ["B", 0.9144, 0.4066, 0.9386], ["B", 0.6056, 0.8239, 0.789], ["O", 0.861, 0.4247, 0.6987], ["N", 0.6597, 0.929, 0.7895], ["O", 0.0457, 0.9274, 0.6723], ["N", 0.8148, 0.4597, 0.9573], ["N", 0.1456, 0.0938, 0.9833], ["Ba", 0.0983, 0.4465, 0.7048], ["O", 0.5454, 0.747, 0.722], ["O", 0.0462, 0.9484, 0.4929], ["O", 0.4434, 0.4612, 0.3789], ["B", 0.0994, 0.6498, 0.3969], ["O", 0.6926, 0.299, 0.6747], ["Ba", 0.1271, 0.5752, 0.8461], ["O", 0.6556, 0.1263, 0.8761], ["Ba", 0.5275, 0.9231, 0.5786], ["Ba", 0.162, 0.7408, 0.4837], ["B", 0.7475, 0.3736, 0.6977], ["B", 0.1469, 0.553, 0.5667], ["O", 0.6352, 0.6699, 0.495], ["O", 0.5251, 0.3791, 0.8492], ["B", 0.8537, 0.8897, 0.3958], ["B", 0.5441, 0.7273, 0.507], ["B", 0.8448, 0.113, 0.9559], ["Ba", 0.3185, 0.757, 0.6851], ["O", 0.0552, 0.9155, 0.9014], ["N", 0.1939, 0.5111, 0.5953], ["O", 0.8406, 0.0156, 0.8664], ["O", 0.7306, 0.8147, 0.5608], ["O", 0.3452, 0.2567, 0.8457], ["O", 0.8739, 0.3768, 0.3632], ["B", 0.2446, 0.5141, 0.6255], ["Ba", 0.5371, 0.0101, 0.9315], ["O", 0.7655, 0.6051, 0.8548], ["O", 0.2207, 0.5354, 0.9606], ["O", 0.3759, 0.1527, 0.7562], ["O", 0.3809, 0.0064, 0.6811], ["B", 0.793, 0.5804, 0.8241], ["Ba", 0.5321, 0.1397, 0.8154], ["O", 0.7458, 0.0662, 0.9733], ["O", 0.8834, 0.7613, 0.6696], ["O", 0.5361, 0.0555, 0.6397], ["O", 0.3198, 0.9445, 0.8397], ["O", 0.5412, 0.7215, 0.784], ["B", 0.0634, 0.7551, 0.7451], ["O", 0.351, 0.9042, 0.9869], ["N", 0.1347, 0.2877, 0.8224], ["Ba", 0.8234, 0.6714, 0.442], ["Ba", 0.9057, 0.948, 0.7982], ["B", 0.9646, 0.8437, 0.6719], ["O", 0.7462, 0.8952, 0.9118], ["Ba", 0.8525, 0.6842, 0.9219], ["Ba", 0.8238, 0.609, 0.5395], ["O", 0.143, 0.8316, 0.7673], ["Ba", 0.2288, 0.7797, 0.9345], ["B", 0.3648, 0.2482, 0.7345], ["B", 0.2979, 0.8181, 0.8405], ["O", 0.3046, 0.291, 0.3821], ["B", 0.5896, 0.3159, 0.7379], ["O", 0.2913, 0.5178, 0.655], ["Ba", 0.9216, 0.1774, 0.541], ["O", 0.9297, 0.1941, 0.9687], ["O", 0.3289, 0.4765, 0.8503], ["O", 0.471, 0.3224, 0.7249], ["O", 0.1952, 0.1091, 0.855], ["B", 0.871, 0.0716, 0.7216], ["O", 0.9306, 0.7634, 0.4997], ["O", 0.8699, 0.876, 0.9925], ["O", 0.0304, 0.5565, 0.3815], ["O", 0.3183, 0.0149, 0.8993], ["O", 0.2641, 0.2765, 0.7154], ["O", 0.7484, 0.0293, 0.5735], ["O", 0.8748, 0.4887, 0.4832], ["Ba", 0.7753, 0.6528, 0.7235], ["O", 0.0837, 0.4258, 0.7714], ["O", 0.3728, 0.8732, 0.3634], ["O", 0.2956, 0.75, 0.8691], ["O", 0.8436, 0.9077, 0.4293], ["N", 0.9421, 0.2598, 0.4807], ["O", 0.8617, 0.0826, 0.9223], ["O", 0.997, 0.1991, 0.608], ["B", 0.5757, 0.6523, 0.9521], ["O", 0.04, 0.4202, 0.9507], ["B", 0.6671, 0.3369, 0.581], ["O", 0.9344, 0.9582, 0.3764], ["O", 0.0983, 0.5807, 0.9112], ["O", 0.005, 0.7963, 0.848], ["B", 0.1217, 0.3544, 0.7948], ["O", 0.196, 0.2533, 0.6373], ["O", 0.8194, 0.5522, 0.7937], ["O", 0.6254, 0.6255, 0.3629], ["N", 0.9499, 0.1148, 0.744], ["O", 0.6726, 0.4078, 0.7276], ["O", 0.4163, 0.8719, 0.6331], ["O", 0.1999, 0.7028, 0.3804], ["B", 0.9516, 0.884, 0.507], ["Ba", 0.5641, 0.015, 0.7262], ["B", 0.5889, 0.1668, 0.383], ["O", 0.5205, 0.2667, 0.3921], ["O", 0.7773, 0.1626, 0.8251], ["B", 0.9089, 0.3751, 0.4806], ["O", 0.76, 0.3699, 0.5638], ["O", 0.491, 0.7496, 0.9594], ["O", 0.4519, 0.782, 0.5195], ["O", 0.0679, 0.6859, 0.4286], ["Ba", 0.9995, 0.0915, 0.4358], ["N", 0.1166, 0.1249, 0.3691], ["O", 0.5392, 0.0514, 0.3799], ["Ba", 0.1793, 0.0475, 0.724], ["B", 0.8105, 0.99, 0.9009], ["O", 0.0286, 0.7285, 0.9658], ["O", 0.117, 0.6784, 0.7221], ["O", 0.5875, 0.6083, 0.9203], ["Ba", 0.0886, 0.1786, 0.916], ["Ba", 0.4379, 0.2731, 0.6569], ["Ba", 0.8453, 0.306, 0.7773], ["O", 0.6294, 0.2265, 0.7586], ["B", 0.7566, 0.1083, 0.8557], ["B", 0.2254, 0.2202, 0.8399], ["B", 0.2828, 0.0209, 0.8672], ["B", 0.4761, 0.7568, 0.7504], ["Ba", 0.6595, 0.3495, 0.9096], ["O", 0.9011, 0.3508, 0.9079], ["O", 0.578, 0.3006, 0.5988], ["O", 0.5301, 0.2225, 0.959], ["Ba", 0.5084, 0.6259, 0.8568], ["O", 0.713, 0.1873, 0.3777], ["O", 0.2817, 0.7581, 0.8094], ["O", 0.6464, 0.6202, 0.9802], ["Ba", 0.7723, 0.1191, 0.6387], ["N", 0.3581, 0.8098, 0.7509], ["O", 0.9431, 0.7768, 0.7506], ["O", 0.8816, 0.9458, 0.5325], ["B", 0.265, 0.8014, 0.7755], ["B", 0.0292, 0.8618, 0.8739], ["B", 0.7853, 0.9249, 0.5563], ["O", 0.7907, 0.7892, 0.3809], ["B", 0.4011, 0.3766, 0.8483], ["B", 0.4205, 0.3377, 0.3839], ["O", 0.0985, 0.5916, 0.5397]]}, "definitions": "The barrier for holes is the channel's valence edge less the insulator's, and that for electrons is the insulator's conduction edge less the channel's. By our own rule, the glass's valence edge passes over one filled level for every 20 anions, which in oxides usually puts it 0.2 to 0.7 eV under the highest, and with nitrogen can put it further. Its conduction edge passes over up to as many empty levels that are spread over fewer than ten atoms.", "run_times": ["r²SCAN and HSE06 on the channel's crystal in our DFT code (8 atoms): 26 s on 16 vCPUs (Intel Xeon).", "melt, quench and vibrations of the glass with PET-MAD, 6 runs (112 atoms): 2,874 to 3,070 s each on 4 vCPUs (AMD EPYC).", "r²SCAN relaxation of the glass in our DFT code, 6 runs (112 atoms): 888 to 1,437 s each on 16 vCPUs (Intel Xeon).", "levels of the glass in our DFT code, once with HSE06 and twice with dielectric-dependent PBE0, 6 runs (112 atoms): 399 to 1,462 s each on 16 vCPUs (Intel Xeon).", "melt and quench of the insulator on the channel with PET-MAD, 10 runs (233 atoms): 581 to 1,545 s each on 16 vCPUs (AMD EPYC, Intel Xeon).", "r²SCAN relaxation of the stack in our DFT code, 10 runs (233 atoms): 150 to 557 s each on 16 vCPUs (AMD EPYC, Intel Xeon)."]}